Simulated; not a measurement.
{"formula": "Cr6CN", "space_group": "P-1", "property": "Bader charges", "method": {"name": "r²SCAN, with Bader's analysis of the density", "program": "our DFT code", "known_error": "In our tests on over 100 crystals, our DFT code's and VASP's mean charges of an element differed by 0.01 e in the median, and by about 0.3 e at most, in perchlorates, where our DFT code's match a calculation with all the electrons."}, "notes": ["A Bader charge is not an oxidation state: in a salt it's usually smaller, and in an alloy it also counts how the atoms share the space.", "Our own script averages the atoms' charges, and gives any maximum of the density on a bond between two like atoms of a non-metal or metalloid to those atoms.", "Electrons between the atoms, as in an electride, count as an atom's unless the density has a maximum there.", "The remaining notes are on the crystal's structure and ground state.", "A non-collinear magnetic order, of which none was calculated, may be lower.", "r²SCAN can give a metal moments that are too large, or that the real one lacks, and can choose the wrong order.", "r²SCAN puts the magnetic metals Cr, Fe and Co too low in energy beside many of their compounds, so this crystal's energy above the hull may be too high."], "values": {"mean_charges_e": {"Cr": 0.57, "C": -1.76, "N": -1.68}, "mean_basin_volumes_Å3": {"Cr": 11.7, "C": 10.3, "N": 9.4}}, "structure": {"cell": {"a": 4.634, "b": 4.842, "c": 5.177, "alpha": 66.2, "beta": 65.65, "gamma": 61.85}, "sites": [["Cr", "2i", 0.0397, 0.7534, 0.7403], ["Cr", "2i", 0.2826, 0.5924, 0.2113], ["Cr", "2i", 0.4011, 0.1034, 0.7175], ["C", "1a", 0, 0, 0], ["N", "1h", 0.5, 0.5, 0.5]], "relaxed_in": "r²SCAN", "starting_structure": "a calculated one from the Alexandria database"}, "ground_state": {"method": "r²SCAN", "program": "our DFT code", "energy_above_hull_meV_per_atom": 151, "magnetic_order": "antiferromagnetic"}, "notes_on_the_results": {"notes": ["The remaining notes are on the crystal's structure and ground state.", "The crystal's relaxation began in space group R-3 with 8 atoms in the primitive cell, and didn't keep that symmetry."]}, "run_times": {"this_property": ["Our DFT code, r²SCAN single point with Bader charges (16 atoms, 495 k-points, spin-polarised): 67 s on 16 vCPUs (AMD EPYC)."]}}